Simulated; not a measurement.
{"formula": "Ba2AuTe2F2", "space_group": "P-4m2", "property": "Mössbauer parameters", "of": {"nucleus": "197Au"}, "method": {"name": "r²SCAN+rVV10", "program": "dft", "known_error": "Those of linear gold(I) were 11 to 38% too small, and those of square-planar gold(III) up to 1.9 mm/s off, most of all where the measured one is near zero."}, "notes": ["Spin–orbit coupling is left out, which can move the gradients at and beside Au and Te. In our tests it moved some heavy elements' by next to nothing, and Bi's in Bi₂Se₃ by over half."], "structure": {"cell": {"a": 4.617, "c": 8.577}, "sites": [["Ba", "2g", 0, 0.5, 0.3423], ["Au", "1a", 0, 0, 0], ["Te", "2g", 0, 0.5, 0.8357], ["F", "1c", 0.5, 0.5, 0.5], ["F", "1d", 0, 0, 0.5]], "relaxed_in": "r²SCAN+rVV10", "starting_structure": "a calculated one from the Open Quantum Materials Database"}, "values": {"sites": {"Au": {"isomer_shift_mm_per_s": null, "quadrupole_splitting_mm_per_s": 0.58, "Vzz_1e21_V_per_m2": 5.49, "asymmetry": 0, "Vzz_axis": "along c"}}}, "ground_state": {"method": "r²SCAN+rVV10", "program": "dft", "energy_above_hull_meV_per_atom": 57, "magnetic_order": "none"}, "notes_on_the_results": {"notes": ["The parameters are for atoms at rest. Velocities are for the γ ray of 77.3 keV. The splitting has the sign of eQVzz, for the ground level's tabulated quadrupole moment Q of +547 mb (Stone, IAEA, INDC(NDS)-0833, 2021).", "At Au the isomer shift comes out as +0.71 mm/s.", "By Löwdin's projections in the DFT code, Au's d orbitals hold 9.66 electrons, and dxy + dx²−y² − (dxz + dyz)/2 − dz² is −0.04, with z along the axis of Vzz. These counts move charge from anions to cations, so they compare only between sites with like neighbours, and to about 0.03 electron. A positive imbalance makes Vzz more positive, but uneven p orbitals, which aren't counted, often outweigh it.", "The isomer shift is against a source in Pt, from the density at the nucleus by a straight line that is fitted to the measured shifts of 12 sites. It misses those by nearly a fifth of their range, so the shift isn't given as a value."]}, "run_times": {"this_property": ["r²SCAN+rVV10 single point with electric field gradients (7 atoms, 2,250 k-points): 84 s on 4 vCPUs (Intel Xeon).", "r²SCAN+rVV10 single point with electric field gradients on a coarser k-mesh as a check (7 atoms, 980 k-points): 67 s on 4 vCPUs (Intel Xeon).", "r²SCAN+rVV10 single point (7 atoms, 486 k-points): 33 s on 4 vCPUs (AMD EPYC).", "Together these used 12 vCPU-minutes."]}}